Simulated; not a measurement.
{"formula": "Sn2Sb2Te4S", "space_group": "P-3m1", "property": "Seebeck coefficient against doping and temperature", "of": {"carriers": "holes"}, "method": {"name": "Boltzmann equation at a constant relaxation time, on r²SCAN's bands with spin–orbit coupling and without rVV10", "program": "The DFT code and BoltzTraP2 26.3.1", "known_error": "In our tests on six undoped semimetals at 300 K, it had the wrong sign in four, and missed the measured coefficients by 9 to 177 μV/K. In later tests with the DFT code on ScAs and WSi₂, whose bands overlap by over 1 eV, it had the right signs, and missed their small coefficients by up to 7 μV/K. In our tests on 18 doped crystals with gaps under 1 eV in r²SCAN, it missed 76 measured coefficients by 24 μV/K in the median, and nine in ten by under 100. Our checks add no k-points between the lines that a note describes, so a value can occasionally be off by several times what they show, above all where many bands cross near an edge, as in a supercell."}, "notes": ["The undoped values hang on the gap, and the coefficient above all on the assumption that electrons and holes have the same relaxation time.", "Each mass is that of one parabolic band with as many holes and the same conductivity or Seebeck coefficient. Those are of the holes alone, and count the undoped crystal's own among them.", "The values without an axis are for grains of all orientations side by side.", "While one sign of carrier conducts, the coefficient depends on how the relaxation time changes with energy, and not on its length. The second set of values has scattering in proportion to the density of states, which in doped crystals missed measurements by more, nearly always falling short, and sometimes had the wrong sign.", "Doping only moves the Fermi level in the static crystal's bands, which is crude at 10²¹ per cm³. Phonon drag and polarons are left out, and whether the crystal can be so doped or so heated isn't calculated.", "The remaining notes are on the crystal's structure and ground state.", "Without spin–orbit coupling, a narrow gap in r²SCAN+rVV10 of a compound of Sb, Te, Hg or Tl can be too wide as well as too narrow.", "With spin–orbit coupling a gap in r²SCAN+rVV10 is usually too narrow, so it needn't be nearer the real one than the gap without."], "caution": "Some of these results are doubtful; see the notes after them.", "values": {"net_doping_per_cm3": [1e+18, 1e+19, 1e+20, 1e+21], "seebeck_coefficient_microvolt_per_K": {"300 K": [160, 144, 112, 43], "600 K": [93, 249, 192, 74], "900 K": [58, 126, 231, 97]}, "seebeck_coefficient_with_scattering_by_density_of_states_microvolt_per_K": {"300 K": [null, -4, 6, -1], "600 K": [14, 11, 0, 3], "900 K": [13, 13, 7, 4]}, "seebeck_coefficient_by_axis_microvolt_per_K": {"a": {"300 K": [154, 136, 106, 44], "600 K": [66, 228, 184, 76], "900 K": [38, 105, 223, 99]}, "c": {"300 K": [null, 200, 133, 41], "600 K": [256, 340, 218, 69], "900 K": [137, 205, 254, 92]}}, "conductivity_over_relaxation_time_1e18_per_ohm_m_s": {"300 K": [0.31, 1.8, 14, 90], "600 K": [0.99, 1.7, 12, 81], "900 K": [3.3, 3.5, 11, 70]}, "conductivity_over_relaxation_time_by_axis_1e18_per_ohm_m_s": {"a": {"300 K": [0.41, 2.3, 16, 94], "600 K": [1.3, 2.1, 14, 86], "900 K": [4.0, 4.2, 12, 76]}, "c": {"300 K": [0.099, 0.73, 9.9, 82], "600 K": [0.42, 0.98, 9.1, 70], "900 K": [1.9, 2.2, 8.1, 59]}}, "undoped_seebeck_coefficient_microvolt_per_K": {"300 K": 5, "600 K": 54, "900 K": 49}, "undoped_seebeck_coefficient_with_scattering_by_density_of_states_microvolt_per_K": {"300 K": 17, "600 K": 14, "900 K": 13}, "undoped_seebeck_coefficient_by_axis_microvolt_per_K": {"a": {"300 K": -6, "600 K": 29, "900 K": 30}, "c": {"300 K": null, "600 K": 219, "900 K": 128}}, "undoped_conductivity_over_relaxation_time_1e18_per_ohm_m_s": {"300 K": 0.18, "600 K": 0.96, "900 K": 3.3}, "undoped_conductivity_over_relaxation_time_by_axis_1e18_per_ohm_m_s": {"a": {"300 K": 0.24, "600 K": 1.3, "900 K": 4.0}, "c": {"300 K": null, "600 K": 0.38, "900 K": 1.9}}, "undoped_carriers_of_each_sign_per_cm3": {"300 K": 2.9e+17, "600 K": 3.3e+18, "900 K": 1.6e+19}, "fermi_level_below_the_valence_band_top_eV": {"300 K": [0.04, 0.13, 0.25, 0.44], "600 K": [0.01, 0.07, 0.21, 0.43], "900 K": [0.0, 0.02, 0.15, 0.4]}, "conductivity_mass_in_electron_masses": {"300 K": [0.1, 0.16, 0.2, 0.31], "600 K": [0.18, 0.19, 0.23, 0.35], "900 K": [0.25, 0.26, 0.28, 0.4]}, "seebeck_mass_in_electron_masses": {"300 K": [0.099, 0.27, 0.89, 1.5], "600 K": [0.45, 0.56, 0.97, 1.3], "900 K": [0.87, 0.89, 1.0, 1.2]}, "highest_power_factor_over_relaxation_time_1e10_W_per_m_K2_s": {"300 K": 20, "600 K": 58, "900 K": 84}, "doping_at_that_power_factor_per_cm3": {"300 K": 3e+20, "600 K": 4e+20, "900 K": 4e+20}, "seebeck_coefficient_at_that_power_factor_microvolt_per_K": {"300 K": 80, "600 K": 124, "900 K": 153}, "with_a_coefficient_of_at_least_100_microvolt_per_K": {"highest_power_factor_over_relaxation_time_1e10_W_per_m_K2_s": {"300 K": 19}, "doping_at_that_power_factor_per_cm3": {"300 K": 1e+20}, "seebeck_coefficient_at_that_power_factor_microvolt_per_K": {"300 K": 100}}, "gap_of_these_bands_eV": 0.01}, "structure": {"cell": {"a": 4.288, "c": 17.281}, "sites": [["Sn", "2d", "1/3", "2/3", 0.0904], ["Sb", "2c", 0, 0, 0.3161], ["Te", "2d", "1/3", "2/3", 0.4135], ["Te", "2d", "1/3", "2/3", 0.7998], ["S", "1a", 0, 0, 0]], "relaxed_in": "r²SCAN+rVV10", "starting_structure": "a calculated one, made by putting other elements into a structure from the Materials Project or the Crystallography Open Database and relaxing it with the learned potential PET-OMat"}, "ground_state": {"method": "r²SCAN+rVV10", "program": "dft", "energy_above_hull_meV_per_atom": 29, "magnetic_order": "none"}, "notes_on_the_results": {"notes": ["The undoped crystal's own electrons and holes change the coefficient by 10 μV/K or more up to 10¹⁸ per cm³ at 300 K, up to 10¹⁹ at 600 K and up to 10²⁰ at 900 K, and the second set's often at heavier doping and lower temperature too. Those values hang on the gap, and on giving electrons and holes the same relaxation time. r²SCAN usually makes a gap too narrow. HSE06 gives these bands a gap of 0.11 eV.", "The bands have a gap of 0.01 eV, against a gap of 0.23 eV without spin–orbit coupling. A narrow gap or an overlap can change much with the method, and these results with it.", "The sums count the calculated bands' states within 1.2 eV of the band edges, with BoltzTraP2's limit on the Fermi function's argument (fd._FD_XMAX) set to 60. For the second set, our script finds the mean squared velocity at each energy in bins of 0.005 meV, on up to eight randomly shifted k-meshes.", "BoltzTraP2 interpolated the bands from 1,248 k-points that symmetry leaves distinct, and misses further points near the edges by about 1 meV. The crystal's lattice planes lie up to 17.3 Å apart, so each k-point near a band edge was put on a line of 16 across the zone, at right angles to those planes. As a check, the sums were repeated with lines of half as many, and with a Fourier series that is smoother from one line to the next, and on a coarser mesh of the interpolated bands, each time with other random shifts. That changes the given tables of Seebeck coefficients and conductivities by 5% or less, with a coefficient's size taken as at least 86 μV/K and at most 500. Any that it changes by over 5%, or doesn't give, is null, as is an axis's coefficient wherever its conductivity is. So is any mass or power factor that rests on one, or itself changes by over 10%, or whose best doping isn't settled.", "The highest power factor is sought among the dopings of 10¹⁷ to 10²¹ per cm³ that give the coefficient the carriers' own sign, and leave the Fermi level within 0.5 eV of the gap. At 300 K its coefficient is under 100 μV/K in size, so the carriers' own conduction of heat would leave a poor thermoelectric."]}, "run_times": {"this_property": ["r²SCAN single point, 2 runs (9 atoms): 12 s (36 k-points) and 13 s (225 k-points) on 4 vCPUs (AMD EPYC).", "r²SCAN single point with band energies (9 atoms, 98 k-points, bands at 95 k-points): 10 s on 16 vCPUs (AMD EPYC).", "r²SCAN single point with band energies, 2 runs (9 atoms, 98 k-points): 8 s (bands at 4 k-points) and 15 s (bands at 42 k-points) on 4 vCPUs (AMD EPYC).", "r²SCAN+SOC single point with band energies, 4 runs (9 atoms, 98 k-points): from 10 s (bands at 3 k-points) to 33 s (bands at 77 k-points) on 16 vCPUs (AMD EPYC), summing to 80 s.", "r²SCAN+SOC single point with band energies, 5 runs (9 atoms, 98 k-points): from 69 s to 2.1 min (both of those: bands at 224 k-points) on 16 vCPUs (Intel Xeon), summing to 8.1 min.", "BoltzTraP2, band interpolation and Boltzmann transport, 4 runs (9 atoms, 10 bands): from 46 s (632 irreducible k-points) to 72 s (1,248 irreducible k-points) on 4 vCPUs (Intel Xeon), summing to 4.0 min.", "Together these used 2.9 vCPU-hours."]}}